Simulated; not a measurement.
{"formula": "V2AlC", "space_group": "R3m", "property": "electric field gradients and quadrupole couplings", "method": {"name": "r²SCAN", "program": "dft", "known_error": "In our tests on 74 crystals, 83 quadrupole couplings of various elements lay typically 10% from the measured ones, and within 25% four times in five, though small ones can be far off."}, "notes": ["The gradients are for atoms at rest. Vzz is the tensor's principal value of largest size. A coupling is the size of eQVzz/h, for the isotope's tabulated quadrupole moment Q (Stone, IAEA, INDC(NDS)-0833, 2021). A site's number counts its element's sites in the structure's order."], "caution": "Some of these results are doubtful; see the notes after them.", "structure": {"cell": {"a": 2.881, "c": 19.746}, "sites": [["V", "3a", 0, 0, 0], ["V", "3a", 0, 0, 0.2194], ["Al", "3a", 0, 0, 0.4424], ["C", "3a", 0, 0, 0.6099]], "relaxed_in": "r²SCAN", "starting_structure": "a calculated one from the Alexandria database"}, "values": {"sites": {"V1": {"Vzz_1e21_V_per_m2": 1.7, "asymmetry": 0.0, "isotope": "51V", "quadrupole_coupling_size_MHz": 2.14, "highest_NQR_line_MHz": 0.459}, "V2": {"Vzz_1e21_V_per_m2": 1.58, "asymmetry": 0.0, "isotope": "51V", "quadrupole_coupling_size_MHz": 1.99, "highest_NQR_line_MHz": 0.427}, "Al": {"Vzz_1e21_V_per_m2": -3.35, "asymmetry": 0.0, "Vzz_axis": "along c", "isotope": "27Al", "quadrupole_coupling_size_MHz": 11.9, "highest_NQR_line_MHz": 3.56}, "C": {"Vzz_1e21_V_per_m2": 0.27, "asymmetry": 0.0}}}, "ground_state": {"method": "r²SCAN", "program": "dft", "energy_above_hull_meV_per_atom": 16, "magnetic_order": "none"}, "notes_on_the_results": {"notes": ["By Löwdin's projections, Al's p orbital along the axis of Vzz holds 0.98 electrons, and the two across it 0.71 each on average. These counts move charge from anions to cations, so they compare only between sites with like neighbours, and to about 0.03 electron. In our tests such counts followed large changes of a gradient, but not always those of about 10%.", "At V1, V2 and C, a coarser mesh of k-points may change the gradient by up to a quarter, or by 0.04 × 10²¹ V/m² where it is small.", "The remaining notes are on the crystal's structure and ground state.", "The crystal lies 16 meV per atom above another structure of this formula, one from the Materials Project in space group P6_3/mmc."]}, "run_times": {"this_property": ["r²SCAN single point with electric field gradients, 2 runs (4 atoms): 9 s (10,584 k-points) and 18 s (25,600 k-points) on 16 vCPUs (AMD EPYC).", "r²SCAN single point (4 atoms, 5,488 k-points): 23 s on 4 vCPUs (AMD EPYC).", "Together these used 8.7 vCPU-minutes."]}}